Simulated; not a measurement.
{"formula": "AgGa2Sn2", "space_group": "P4/mbm", "property": "plasma frequency and Fermi velocity", "method": {"name": "r²SCAN", "program": "The DFT code and BoltzTraP2 26.3.1", "known_error": "In our tests on 28 metals, its plasma frequencies missed the measured ones by 13% in the median and were mostly too high, most of all in the magnets Fe and FeSn, at 1.7 and 2.6 times the measured."}, "notes": ["BoltzTraP2 interpolated the bands from 1555 irreducible k-points. The sums over the Fermi surface are at 300 K, without spin–orbit coupling. The plasma frequency is Drude's, unscreened. All electrons are taken to have one mean free path λ, which isn't calculated. Correlations that make electrons heavier are left out.", "The remaining notes are on the crystal's structure and ground state.", "r²SCAN puts grey tin, the reference for Sn, about 0.1 eV per atom too far below white tin, the metal (against the real difference in Mehl et al., arXiv:2010.07168). So a metal's formation energy can be about 0.1 eV too high for each Sn atom, as our fit to measured intermetallics also finds, with a wide scatter. That changes its energy above the hull only where elemental Sn is a competing phase."], "structure": {"cell": {"a": 7.079, "c": 4.345}, "sites": [["Ag", "2a", 0, 0, 0], ["Ga", "4g", 0.1298, 0.6298, 0], ["Sn", "4h", 0.3168, 0.8168, 0.5]], "relaxed_in": "r²SCAN", "starting_structure": "a calculated one from the Alexandria database"}, "values": {"plasma_frequency_eV": 7.21, "rms_fermi_velocity_1e5_m_per_s": 10.4, "resistivity_times_mean_free_path_1e-16_ohm_m2": 10.6, "lowest_plasma_frequency_eV": 6.63, "highest_plasma_frequency_eV": 8.25, "resistivity_times_mean_free_path_along_best_axis_1e-16_ohm_m2": 8.54, "resistivity_times_mean_free_path_along_worst_axis_1e-16_ohm_m2": 12.1}, "ground_state": {"method": "r²SCAN", "program": "dft", "energy_above_hull_meV_per_atom": 192, "magnetic_order": "none"}, "notes_on_the_results": {"notes": ["The plasma frequency is 6.63 eV in the ab plane and 8.25 along c, with a root mean square of 7.21. On their own k-mesh, these sums have 0.40 states per eV and atom at the Fermi level.", "The resistivity times λ is 12.1 × 10⁻¹⁶ Ω m² in the ab plane and 8.54 along c, with a harmonic mean of 10.6."]}, "run_times": {"this_property": ["r²SCAN single point with band energies (10 atoms, 192 k-points, bands at 48 k-points): 24 s on 4 vCPUs (Intel Xeon).", "r²SCAN single point with band energies, 8 runs (10 atoms, 192 k-points): from 10 s (bands at 110 k-points) to 36 s (bands at 1,555 k-points) on 16 vCPUs, summing to 2.5 min.", "BoltzTraP2, band interpolation and Boltzmann transport, 5 runs (10 atoms, 7 bands): from 10 s (48 irreducible k-points) to 22 s (1,555 irreducible k-points) on 4 vCPUs (AMD EPYC), summing to 72 s.", "Together these used 47 vCPU-minutes."]}}